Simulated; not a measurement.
{"formula": "CsAsP2O8", "space_group": "R-3", "property": "spin–orbit splittings at the band edges", "method": {"name": "r²SCAN with spin–orbit coupling", "program": "dft", "known_error": "In our tests on 11 semiconductors with no atom heavier than tellurium, r²SCAN's split-off energies were typically 5% under the measured ones (in Carrier and Wei, arXiv:cond-mat/0403409), while its gaps are usually too narrow, and its spin splittings have had only one test against measurement (Sakano et al., arXiv:1205.3005)."}, "notes": ["The bands, and so the gap, were made self-consistent with spin–orbit coupling, with no atom moved.", "The crystal has an inversion, which with time reversal keeps every level twofold, so no band's spins are split.", "Coordinates of k are in the reciprocal axes of the conventional cell.", "The remaining notes are on the crystal's structure and ground state.", "The gap in r²SCAN is typically 20 to 30% too narrow, by our tests."], "values": {"r²SCAN_gap_without_the_coupling_eV": 4.24, "r²SCAN_gap_with_the_coupling_eV": 4.23, "valence_top_at": "zone-boundary point k = (0, 0, 1.5)", "conduction_bottom_at": "Γ", "valence_spin_splitting_meV": 0, "valence_spin_splitting_coefficient_α_eV_Å": 0, "conduction_spin_splitting_meV": 0, "conduction_spin_splitting_coefficient_α_eV_Å": 0}, "structure": {"cell": {"a": 4.66, "c": 27.909}, "sites": [["Cs", "3a", 0, 0, 0], ["As", "3b", 0, 0, 0.5], ["P", "6c", 0, 0, 0.2251], ["O", "6c", 0, 0, 0.2781], ["O", "18f", 0.0011, 0.3768, 0.8717]], "relaxed_in": "r²SCAN", "starting_structure": "a calculated one from the Alexandria database"}, "ground_state": {"method": "r²SCAN", "program": "dft", "energy_above_hull_meV_per_atom": 0, "magnetic_order": "none"}, "notes_on_the_results": {"notes": ["Without the coupling, neither edge is a threefold level that lies clear of the other bands, so no split-off energy is given."]}, "run_times": {"this_property": ["r²SCAN+SOC single point with band energies (12 atoms, 50 k-points, with a search for the band edges over many further k-points): 15 s on 16 vCPUs (Intel Xeon)."]}}